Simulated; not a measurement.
{"formula": "PdRhO3", "space_group": "Cmmm", "property": "magnetocrystalline anisotropy and orbital moments", "method": {"name": "r²SCAN with spin–orbit coupling, by second variation with a local stand-in for r²SCAN's exchange–correlation kernel in the spins' response", "program": "dft", "known_error": "On 20 ferromagnetic metals in our tests, given their measured structures and orders, it had the measured easy direction for 15 and the anisotropy constant within a factor of two for 10, but another order can reverse its sign."}, "notes": ["These values belong to the calculated collinear order, which may well not be the real one, and another order would have others.", "The finest k-mesh has 3,456 points, with 72 empty bands and a smearing of 0.1 eV.", "An element's sites are numbered as they come in the structure.", "The remaining notes are on the crystal's structure and ground state.", "Without a U, r²SCAN can turn an insulating oxide or halide with moments into a metal.", "r²SCAN can give a metal moments that are too large, or that the real one lacks, and can choose the wrong order."], "values": {"anisotropy_constant_MJ_per_m3": null}, "structure": {"cell": {"a": 7.304, "b": 9.996, "c": 3.066}, "sites": [["Pd", "2a", 0, 0, 0], ["Pd", "2b", 0.5, 0, 0], ["Rh", "4f", 0.25, 0.25, 0.5], ["O", "4j", 0, 0.1441, 0.5], ["O", "8p", 0.1883, 0.3642, 0]], "relaxed_in": "r²SCAN", "starting_structure": "a calculated one from the Alexandria database"}, "ground_state": {"method": "r²SCAN", "program": "dft", "energy_above_hull_meV_per_atom": 82, "magnetic_order": "antiferromagnetic"}, "notes_on_the_results": {"notes": ["None of the figures below is given as a value, since it is an oxide or a halide that comes out as a metal, which is often false and then spoils the anisotropy.", "Spin–orbit coupling is added to the collinear state by second variation. In r²SCAN the spin moments within atomic spheres are Rh ±0.25, O2 ±0.14 μB.", "The easiest direction comes out as a. Spins along b cost 0.44 meV per magnetic atom more, and along c, the hardest, 1.21. The barrier between the first two is K = 1.27 MJ/m³, to within about 0.07 from the k-points and their smearing.", "Orbital moments within atomic spheres, in second variation, with the spins along a and then along b, and positive where parallel to the atom's spin: Rh 0.033 and 0.025; O2 0.002 and 0.004 μB.", "In the calculated order, spins are parallel out to 3.07 Å, and opposed in all of the Rh–Rh pairs at 3.65 Å and in all at 4.77 Å. The real crystal's pattern can be another."]}, "run_times": {"this_property": ["r²SCAN single point with force-theorem magnetic anisotropy, 2 runs (10 atoms, 432 k-points, spin-polarised): 37 s and 88 s (3,456-point k-mesh for the non-self-consistent bands) on 16 vCPUs.", "pymatgen, Ewald sums of magnetic dipoles: 1 s on 4 vCPUs (AMD EPYC).", "Together these used 33 vCPU-minutes."]}}